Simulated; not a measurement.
{"formula": "KCuF5", "space_group": "Immm", "property": "magnetic ground state among collinear orders", "method": {"name": "r²SCAN", "program": "dft", "known_error": "On insulators without a U in our tests, it told rightly whether a magnet has a net moment or is an antiferromagnet in 124 of 135, missed measured ordered moments by 0.4 μB on average, and gave an order to 9 of 22 that really have none. Its competing phases and elements may have used any of our builds. Put on one zero, their energies agreed within 0.13 meV per atom in nine of ten, but about one magnetic run in fifty ended in another state."}, "notes": ["The moments are spins alone, and a site's is that within a sphere whose radius is about 0.4 of its atom's shortest bond."], "caution": "Some of these results are doubtful; see the notes after them.", "structure": {"cell": {"a": 3.899, "b": 5.87, "c": 8.517}, "sites": [["K", "2a", 0, 0, 0], ["Cu", "2c", 0.5, 0.5, 0], ["F", "2d", 0.5, 0, 0.5], ["F", "8l", 0, 0.2156, 0.3567]], "relaxed_in": "r²SCAN", "starting_structure": "a calculated one from the Alexandria database"}, "values": {"magnetic_order": "antiferromagnetic", "kind_of_order_is_decided_in_this_method": true, "net_moment_μB_per_formula_unit": 0.0, "site_moments_μB": {"Cu": [0.37, -0.37]}, "list_of_orders": [{"order": "the ground state's order (spins opposed in all of the Cu–Cu pairs at 3.90 Å and all at 5.87 Å)", "energy_meV_per_magnetic_atom": -42}, {"order": "spins opposed in all of the Cu–Cu pairs at 3.90 Å and none at 5.87 Å", "energy_meV_per_magnetic_atom": -42}, {"order": "no moments", "energy_meV_per_magnetic_atom": 0}]}, "ground_state": {"method": "r²SCAN", "program": "dft", "energy_above_hull_meV_per_atom": 20}, "notes_on_the_results": {"notes": ["By their coarse meshes of k-points, the list's energies can be several meV off.", "Spins are opposed in all of the Cu–Cu pairs at 3.90 Å and in half at 5.53 Å. The spins form alternating (110) layers, 3.2 Å apart. The pairs that F bridges at over 140° are Cu–F–Cu at 3.90 Å (180°), all opposed.", "This is the lowest state found from eight collinear starts. The list's distances and energies, per Cu, are from rougher runs with fewer k-points, on the structure relaxed from parallel spins. With the two compared states relaxed and with the full k-points, this state lies 30 meV per Cu below the state without moments. In the list, the state at 0 is a metal.", "Without a U, the gap in r²SCAN of a compound with moments on an open d shell can be several times too narrow."]}}